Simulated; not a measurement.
{"defect": "a dangling bond on Ga, backed by three N", "passivant": "NH₂", "place": "0.6 Å into the GaN from interface 1, the Ga face, (0001), of GaN under Si₃N₄", "stack": "Si₃N₄ on the polar faces of GaN", "series": ["one dangling bond's passivants (at H160, a dangling bond on Ga, backed by three N) in a stack of Si₃N₄ on the polar faces of GaN, by the passivant", "NH₂ on the dangling bonds in a stack of Si₃N₄ on the polar faces of GaN", "NH₂, at the dangling bond that H160 leaves in a stack of Si₃N₄ on the polar faces of Al₀.₂₅Ga₀.₇₅N, and in stacks of the same bonding, by the channel's share of Al"], "model": "The clean cell has 292 atoms and is 11.5 × 11.5 Å in the plane. It repeats 12 Å of GaN and 11 Å of amorphous Si₃N₄, with no vacuum. In the plane the GaN has r²SCAN's lattice constant (a = 3.184 Å). The film is one small network of about 3.0 g/cm³, which stands in for the glass. 10% of its atoms are H, which its band edges and permittivity leave out. Interface 1 has 13 Ga–N bonds to the film. Interface 2 has seven N–Si bonds to the film, with three threefold N atoms left unbonded to it. Both faces' bonding was chosen by counting electrons, to fill every bond and to offset the crystal's polarisation. In r²SCAN the highest filled level, which lies mostly on N in the film, is 0.4 eV over the channel's valence edge. The cell has one twofold N atom, five fourfold N atoms and one fivefold Si atom. The cell is one of 48 networks that were annealed by switching bonds under a model of springs, with 21 H atoms on chosen sorts of site. The learned potential PET-MAD relaxed the lowest, and r²SCAN chose among eight for a low energy, a clean gap, a small field in the channel and a usual density. The cell was aged until 47 anneals and pushes with PET-MAD proposed nothing that r²SCAN put 0.01 eV lower. r²SCAN then relaxed its atoms and its period. A real interface has many local structures, and this is only one.", "method": "Plane-wave PAW DFT in our DFT code, with waves that fade out about a cutoff of 510 eV and end at 561, the one k-point (¼, ¼, ¼) and 0.01 eV of Gaussian smearing. The meta-GGA r²SCAN and the screened hybrid HSE06 each relaxed all the atoms, at a fixed lattice. The learned potential PET-MAD, which knows no charge, relaxed 12 starts of the bare defect and 62 with the passivant, and proposed their forms. Rough neutral single points, and then the relaxed states' orbitals, suggested which charges could be stable with the Fermi level between about 0.0 and 4.8 eV on HSE06's scale below. No charge past ±4 was tried, nor past ±2 in a cell that differs from the clean one only by an O atom or an added H. r²SCAN relaxed the likeliest forms, and any that were built by rule, with the charge +1, 0 or −1 when bare and +2, +1 or 0 with the passivant. In each charge that the passivated one held, it also relaxed any new form among the lowest two that another learned potential found from those forms and 32 or more distortions. For the passivated defect that search had two rounds, whose starts and forms are counted together, repeats included. The second had more and other distortions, and handed up to twice as many forms to r²SCAN. HSE06 relaxed the lowest of them, and further starts. Each charge's lowest state was then solved again with a free spin and a search for lower electronic states. A charge counts only if it stays at the defect, and its periodic images are removed by this study's own solution of Komsa and Pasquarello's model for layered dielectrics. The single points are only of the charges that HSE06 holds. So small a cell can't show a shallow level. A layer's band edges are calculated apart, in the same functional on a k-mesh, and lined up by the potential at its inner atoms. They are the bulk material's, and lack a thin layer's confinement, though a monolayer's are those of the lone sheet. A crystal's have r²SCAN's shift from spin–orbit coupling, which nothing else has, and a glass's lie in the tails of its bands. No energy has vibrations or temperature.", "known_errors": "Against 10 measured activation energies of H₂'s reaction with dangling bonds and of the H's loss, with zero-point terms, HSE06 was 0.35 eV off on average (16% of their size). That missed our marks, but beat predicting no change between like cases. The others' mean misses were: HISS 0.36 eV (17%), r²SCAN 0.39 eV (18%). At the Si and Ge of a channel, its barriers counted from H₂ in the gas were on average 0.33 eV too low (21%), and its energies to free an H atom 0.48 eV too high (18%). Some of the measured barriers count from H₂ dissolved in the oxide, which could move that first error by 0.1 eV (6%) either way. Those are all in Si, SiGe, SiC or SiO₂, and no other material's, passivant's or step's energy was checked. r²SCAN's anharmonic X–H stretches were on average 2.6% from 12 measured ones, some of them on free surfaces. That failed our check, as it did no better between like cases than predicting no change. Against 10 measured levels of dangling bonds at Si and SiC under SiO₂, HSE06 was 0.58 eV off on average (28% of the gap). That failed our check, as it did no better between like cases than predicting no change. On Si its +1/0 levels were on average 0.31 eV too low (28%), and its 0/−1 levels 0.13 eV too high (12%). On SiC those of a C adatom over a second-layer C, which may not be the measured centre, were 2.01 eV too high (62%). On the hollow site, which was tried afterwards, its +1/0 level was 0.43 eV too low (13%), and its 0/−1 level 0.92 eV too high (28%). Against 46 measured levels of main-group defects in bulk crystals, placed in the middle of such stacks' channels, HSE06 gave a value for 43, and was 0.13 eV off on average (7% of the gap). That missed our marks, but beat predicting no change between like cases. Against 24 measured levels of transition metals placed likewise, HSE06 was 0.18 eV off on average (13% of the gap). That passed our check. Against 9 measured levels in insulators, which are less surely assigned, HSE06 gave a value for 7, and was 0.54 eV off on average (8% of the insulator's calculated gap), mostly too low. That missed our marks, but beat predicting no change between like cases. Against 36 measured valence offsets at insulators, HSE06 was 0.73 eV off on average (36% of their size), mostly too low. That missed our marks, but beat predicting no change between like cases. HSE06's isotropic hyperfine couplings were a median of 22% from 9 measured ones. That missed our marks, but beat predicting no change between like cases. This stack's HSE06 barrier for holes from amorphous Si₃N₄ into GaN, at its (0001) face, is 0.10 eV (23%) over the median of 4 laboratories' measurements, which span 1.6 eV. This stack's HSE06 barrier for holes from GaN into amorphous Si₃N₄, at its (000-1) face, is 0.51 eV (11% of the latter layer's calculated gap) under the median of 2 laboratories' measurements. At the nitride's K centre (a dangling bond on Si with three N behind it), HSE06 had the neutral's spin on that Si, as measured, at 6 of 6 sites, and the measured negative U at 2 of 6 sites (with no value at 1). The mean of its two levels was 1.22 eV too low (27% of the gap). This is no independent check. A 4×4 k-mesh moved r²SCAN's formation energies of seven defects by up to 0.03 eV (about 1%) in a stack on Si that is 12 Å wide, and a Si vacancy's by 0.18 eV (about 5%) in one of 11 Å. The search for forms had one round unless the method says two, and it can miss a lower one, above all in a glass. After one round, a harder search put some charge over 0.1 eV lower in r²SCAN in 18 of 70 random defects, by 0.55 eV on average (19% of those formation energies) and up to 1.3. After two, a third round did so in 8 of 50 others, by 0.47 eV on average (23% of those formation energies) and up to 1.0. A state with fewer than two unpaired electrons had our DFT code's light search for lower electronic states, and its standard one lowered none of 180 such states. In 139 defects, VASP's r²SCAN levels on the same structures differed by 0.02 eV on average (0.8% of the first layer's HSE06 gap). In 73 cases drawn at random, a wider search from another seed found a passivated form over 0.1 eV lower in r²SCAN for 21, by up to 3.44 eV (74% of its binding energy). In 69 cases, VASP's r²SCAN binding energy on the same structures differed by 0.03 eV on average (0.5%).", "notes": ["The stack was built round an H atom at this site, so a larger passivant may have less room than one that was there as the insulator grew.", "In each charge the search preferred forms in which the passivant stays as a cap on that atom. One with other bonds can be lower.", "In HSE06 the passivant isn't only a cap, as it also bonds to other atoms: in charge 0, Si201. Such a charge's energies aren't those of one bond.", "Where a charge has rebonded, that goes into its binding and reaction energies too.", "In HSE06 the valence band of amorphous Si₃N₄ reaches into the gap of GaN, to 0.53 eV, so a level or a Fermi level under that lies in that band.", "Bare: In HSE06's charge −1 every held start rebonded, so that the defect left the site at which it was made, or spread into the glass. A level to a charge that stayed includes that rearrangement, which needn't be undone when the carrier returns.", "With the passivant: Other charges were tried only in r²SCAN, which gave none that HSE06 took up. This cell can't show a shallow level.", "With the passivant: The defect may have further levels in its own layer's wider gap, since a charge whose orbital lies in the bands of GaN can't be kept on it here.", "With the passivant: In charge 0 it lies 0.8 Å into the amorphous Si₃N₄ from interface 1, the Ga face, (0001), of GaN under Si₃N₄."], "conventions": "Edges, levels and orbitals count from each functional's own valence edge of GaN, where that layer comes nearest to the bare defect. A built-in field makes that edge vary with depth, which moves any energy that changes the charge. A binding energy is what it takes to remove the passivant, and a reaction energy is negative where passivation gives energy off. An energy at an edge or at mid-gap has the Fermi level there in GaN, and each defect in its lowest held charge. Atoms keep their numbers in the clean stack, added ones follow those, and z runs across the layers. Each near atom is at its periodic image nearest the defect, so a bond may cross the cell's edge. An IAO charge is an atom's charge in our DFT code's intrinsic atomic orbitals.", "band_edges_eV": {"HSE06": {"GaN": {"valence": 0.0, "conduction": 3.21}, "amorphous Si₃N₄": {"valence": 0.53, "conduction": 4.98}}, "HISS": {"GaN": {"valence": 0.0, "conduction": 4.06}, "amorphous Si₃N₄": {"valence": 0.43, "conduction": 5.71}}, "TASK": {"GaN": {"valence": 0.0, "conduction": 3.11}, "amorphous Si₃N₄": {"valence": 0.61, "conduction": 5.12}}, "r²SCAN": {"GaN": {"valence": 0.0, "conduction": 2.36}, "amorphous Si₃N₄": {"valence": 0.59, "conduction": 4.15}}, "G₀W₀ from HSE06, in the bulk crystal, on HSE06's scale, with no like correction to the defect's levels": {"known_error": "G₀W₀'s edges aren't shown to be better than the hybrids'. It has no vertex terms or vibrations, its gap of Si is 1.41 eV, or 26% over the 1.12 measured at room temperature, and a start from r²SCAN made seven crystals' gaps 6 to 15% narrower.", "GaN": {"valence": -0.8, "conduction": 3.11}}}, "binding_energy_eV": {"against a free NH₂ radical": {"with both in charge 0": {"HSE06": 4.54, "HISS": 4.73, "r²SCAN": 4.59}, "at the valence edge": {"HSE06": 1.89, "HISS": 1.61, "r²SCAN": 2.63}, "at mid-gap": {"HSE06": 3.49, "HISS": 3.63, "r²SCAN": 3.81}, "at the conduction edge": {"HSE06": 3.55, "HISS": 3.36, "r²SCAN": 3.86}}}, "reaction_energy_at_mid-gap_eV": {"exchanging atoms with N₂ molecules and H₂ molecules": {"HSE06": -2.01, "HISS": -2.28, "r²SCAN": -2.32}, "from NH₃, giving off 1/2 H₂": {"HSE06": -0.9, "HISS": -1.05, "r²SCAN": -1.34}}, "effect on the gap of GaN": {"bare, it has a deep level in the gap, with a charge that has rebonded; with the passivant, it is neutral across the gap": ["HSE06", "HISS", "r²SCAN"]}, "lowest_held_charges_as_the_Fermi_level_rises_through_that_gap": {"bare": {"HSE06": ["+1", "−1"], "HISS": ["+1", "−1"], "TASK": ["+1", "−1"], "r²SCAN": ["+1", "−1"]}, "passivated": {"HSE06": ["0"], "HISS": ["0"], "r²SCAN": ["0"]}}, "charge_transition_levels_eV": {"bare": {"+1/0, which are never the lowest together in HSE06": {"HSE06": 2.65, "HISS": 3.12, "TASK": 2.13, "r²SCAN": 1.97}, "+1/−1": {"HSE06": 2.44, "HISS": 2.9, "TASK": 1.99, "r²SCAN": 1.8}, "0/−1, which are never the lowest together in HSE06": {"HSE06": 2.22, "HISS": 2.69, "TASK": 1.85, "r²SCAN": 1.63}}, "passivated": "No deep level was found."}, "agreement_of_the_functionals": {"spread_of_the_binding_energy_at_mid-gap": "0.32 eV, or 9% of HSE06's binding energy", "all_give_the_reaction_with_the_elements_one_sign": true, "all_give_one_effect_on_the_gap": true}, "bare_at_mid-gap_in_HSE06": [{"charge": "+1", "net_spin_moment_mu_B": 0, "atoms": [{"atom": "Ga137", "bonds_angstrom": {"N121": 1.865, "N132": 1.881, "N124": 1.884}, "bond_angles_degrees": [116.4, 119.1, 120.2], "iao_charge": 0.93, "iao_charge_in_the_clean_stack": 0.71}], "largest_move_of_a_host_atom_angstrom": {"within 5 Å": 0.46, "beyond": 0.09}, "included_correction_for_periodic_images_eV": 0.11}], "passivated_in_HSE06": [{"charge": "0", "net_spin_moment_mu_B": 0, "atoms": [{"atom": "N293", "bonds_angstrom": {"H295": 1.018, "H294": 1.018, "Si201": 1.879, "Ga137": 1.943}, "bond_angles_degrees": [102.6, 105.6, 105.9, 107.3, 107.8, 126.4], "iao_charge": -0.78}, {"atom": "H294", "bonds_angstrom": {"N293": 1.018}, "iao_charge": 0.3}, {"atom": "H295", "bonds_angstrom": {"N293": 1.018}, "iao_charge": 0.31}, {"atom": "Ga137", "bonds_angstrom": {"N121": 1.929, "N132": 1.93, "N124": 1.933, "N293": 1.943}, "bond_angles_degrees": [98.9, 106.6, 108.9, 111.6, 113.2, 117.1], "iao_charge": 0.87, "iao_charge_in_the_clean_stack": 0.71}], "new_bonds_angstrom": {"Ga137–N293": 1.94, "Si201–N293": 1.88, "N293–H294": 1.02, "N293–H295": 1.02}, "largest_move_of_a_host_atom_angstrom": {"within 5 Å": 0.24, "beyond": 0.06}, "included_correction_for_periodic_images_eV": 0.0, "near_atoms_angstrom": {"N293": [0.32, 0.05, 0.32], "H294": [-0.16, -0.78, 0.68], "H295": [-0.23, 0.86, 0.59], "Ga137": [0.07, -0.13, -1.6], "Si201": [1.96, 0.14, 1.22], "N124": [0.46, 1.69, -2.12], "N121": [-1.73, -0.68, -2.03], "N272": [2.64, -1.21, 0.29], "N132": [1.3, -1.5, -2.19], "N157": [2.12, 2.04, 0.59], "N291": [-1.94, -0.31, 2.31], "N241": [1.18, -0.7, 2.72], "N281": [-0.12, 1.61, 2.65], "Si203": [-0.44, 0.04, 3.11], "N240": [-1.42, -2.72, 0.72], "N261": [-0.51, 3.1, 0.56], "H159": [-3.17, 0.4, 0.12], "H154": [1.29, -2.98, 0.86], "Ga138": [-0.85, 2.96, -1.34], "Si229": [-2.13, -1.99, 2.03], "H186": [-3.01, 1.54, 1.22], "Si193": [-1.29, 2.79, 2.05], "Si214": [1.11, 3.51, 1.1]}}], "hydrogen's_vibrations_in_r²SCAN": {"charge": "0", "stretches_with_only_that_bond's_atoms_moving_per_cm": [{"bond": "N293–H295", "length_angstrom": 1.02, "with_H": {"harmonic": 3408, "anharmonic_fundamental": 3236}, "with_D": {"harmonic": 2490, "anharmonic_fundamental": 2398}}]}, "charges_tried_and_not_held_with_the_passivant": {"r²SCAN": {"+2": "a hole lay in the stack's own filled states, wholly or in part", "+1": "the charge or a change of bonds went elsewhere in the stack"}}, "run_times": ["r²SCAN relaxation in our DFT code, 6 runs (291 to 292 atoms): 60 to 238 s each on 16 vCPUs (AMD EPYC).", "search of the defect's forms with the learned potential PET-MAD, 3 runs (291 to 294 atoms): 215 to 551 s each on 16 vCPUs (Intel Xeon).", "r²SCAN single point with a search for lower states in our DFT code, 4 runs (291 to 292 atoms): 124 to 374 s each on 16 vCPUs (AMD EPYC, Intel Xeon).", "r²SCAN rough single points on the proposed forms in our DFT code, 3 runs (291 to 294 atoms): 77 to 94 s each on 16 vCPUs (AMD EPYC, Intel Xeon).", "HSE06 relaxation in our DFT code (292 atoms): 520 s on 16 vCPUs (AMD EPYC).", "HSE06 single point with a search for lower states in our DFT code (292 atoms): 599 s on 32 vCPUs (AMD EPYC).", "HSE06 relaxation in our DFT code, 3 runs (291 atoms): 26 to 31 s each on one H200.", "HSE06 single point with a search for lower states in our DFT code, 3 runs (291 atoms): 40 to 67 s each on one H200.", "HISS single point with a search for lower states in our DFT code, 3 runs (291 atoms): 64 to 103 s each on one H200.", "HISS single point with a search for lower states in our DFT code (292 atoms): 620 s on 32 vCPUs (AMD EPYC).", "TASK single point with a search for lower states in our DFT code, 4 runs (291 to 292 atoms): 135 to 560 s each on 16 vCPUs (AMD EPYC, Intel Xeon).", "r²SCAN relaxation in our DFT code, 9 runs (294 atoms): 12 to 47 s each on one H100.", "relaxations with a learned potential, and not DFT, 2 runs (294 atoms): 7 to 17 s each on one shared H100.", "r²SCAN single point with a search for lower states in our DFT code (294 atoms): 20 s on one H100.", "HSE06 relaxation in our DFT code (294 atoms): 16 s on one H100.", "HSE06 single point with a search for lower states in our DFT code (294 atoms): 39 s on one H100.", "HISS single point with a search for lower states in our DFT code (294 atoms): 71 s on one H100.", "r²SCAN displacements of hydrogen in our DFT code (294 atoms): 499 s on 16 vCPUs (AMD EPYC 9755)."]}